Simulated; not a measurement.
{"formula": "YSb", "space_group": "Fm-3m", "property": "the elastic constants, and the bulk, shear and Young's moduli, in a hybrid", "method": {"name": "small strains in a hybrid, starting from the crystal as relaxed in HSEsol", "program": "dft", "run_in": "HSEsol", "as_run": ["The DFT code strained the relaxed crystal in HSEsol. Its stresses are corrected for a coarse k-mesh by runs of r²SCAN. r²SCAN has next to no gap there, so that correction is rough."], "in_general": "The crystal is strained slightly along each independent direction, in the hybrid that relaxed it and its own magnetic order. Each cell's atoms are relaxed on a coarse k-mesh, and r²SCAN's change of stress on a fine one corrects for that, except in a magnetic or correlated insulator, or where a strain nearly closes r²SCAN's gap. The moduli are Hill's means at 0 K. The DFT code relaxes the crystal and each strained cell's atoms, and gives the stresses. Our own scripts combine them and fit the constants."}, "caution": "Some of these results are doubtful; see the notes after them.", "values": {"bulk_modulus_in_GPa": 68, "shear_modulus_in_GPa": 42, "Young's_modulus_in_GPa": 104}, "structure": {"cell": {"a": 6.134}, "sites": [["Y", "4a", 0, 0, 0], ["Sb", "4b", 0.5, 0.5, 0.5]], "relaxed_in": "HSEsol", "starting_structure": "a measured one from the Crystallography Open Database"}, "notes_on_the_results": {"notes": ["The DFT code strained the relaxed crystal in HSEsol. Its stresses are corrected for a coarse k-mesh by runs of r²SCAN. r²SCAN has next to no gap there, so that correction is rough.", "Elastic constants in GPa (atoms relaxed under strains of about 2%): C₁₁ = 166, C₁₂ = 18.5, C₄₄ = 28.2.", "A polycrystal, by Hill's mean: bulk modulus 67.6 GPa, shear modulus 41.9 GPa, Young's modulus 104 GPa, Poisson's ratio 0.24.", "With 1,000 k-points on the coarse mesh in place of 729, the bulk and shear moduli are 67.6 and 42.0 GPa, and single strains' stiffnesses move by up to 1%.", "Held at the hybrid's lattice and not its own, and with its atoms relaxed, r²SCAN gives a bulk modulus of 73.7 GPa and a shear modulus of 43.1 GPa."], "on_the_method": {"caveats": ["With 1,000 k-points on the coarse mesh in place of 729, the bulk and shear moduli are 67.6 and 42.0 GPa, and single strains' stiffnesses move by up to 1%."]}}, "run_times": {"this_calculation": ["r²SCAN relaxation in a fixed cell for the elastic constants (2 atoms, 19×19×19 k-mesh, 1 step): 7 s on 4 vCPUs (Intel Xeon).", "r²SCAN relaxation in a fixed cell for the elastic constants, 2 runs (2 atoms, 19×19×19 k-mesh, 1 step): 8 to 11 s each on 16 vCPUs.", "HSEsol relaxation in a fixed cell for the elastic constants, 2 runs (2 atoms, 9×9×9 k-mesh, 1 step): 32 to 33 s each on 16 vCPUs (AMD EPYC).", "r²SCAN single point for the elastic constants, 6 runs (2 atoms): from 2 s (10×10×10 k-mesh) to 25 s (19×19×19 k-mesh) on 4 vCPUs, summing to 49 s.", "HSEsol single point for the elastic constants, 2 runs (2 atoms, 10×10×10 k-mesh): 58 to 59 s each on 16 vCPUs (Intel Xeon).", "Together these used 57 vCPU-minutes."]}}